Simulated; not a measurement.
{"formula": "Ba3NpS6", "space_group": "R-3c", "property": "Bader charges", "method": {"name": "r²SCAN+rVV10, with Bader's analysis of the density", "program": "our DFT code", "known_error": "In our tests on over 100 crystals, our DFT code's and VASP's mean charges of an element differed by 0.01 e in the median, and by about 0.3 e at most, in perchlorates, where our DFT code's match a calculation with all the electrons."}, "notes": ["A Bader charge is not an oxidation state: in a salt it's usually smaller, and in an alloy it also counts how the atoms share the space.", "Our own script averages the atoms' charges, and gives any maximum of the density on a bond between two like atoms of a non-metal or metalloid to those atoms.", "The values leave out spin–orbit coupling.", "The remaining notes are on the crystal's structure and ground state.", "A partly filled 5f shell has several states in r²SCAN, and a calculation can end in one that is up to 0.1 eV per atom above the lowest, with another gap and another ranking of the magnetic orders.", "The ground state's moments on neptunium are the spins alone, without the orbital moments that spin–orbit coupling brings. The real moments on neptunium, and their order, may be quite different, or they may vanish.", "r²SCAN puts the filled 5f levels of neptunium too high and the empty ones too low, so the real gap may be much wider than r²SCAN's.", "With spin–orbit coupling a gap in r²SCAN+rVV10 is usually too narrow, so it needn't be nearer the real one than the gap without.", "r²SCAN+rVV10 can choose the wrong magnetic order, or give one to a crystal that really has none."], "structure": {"cell": {"a": 11.982, "c": 14.624}, "sites": [["Ba", "18e", 0.365, 0, 0.25], ["Np", "6b", 0, 0, 0], ["S", "36f", 0.0237, 0.1844, 0.4002]], "relaxed_in": "r²SCAN+rVV10", "starting_structure": "a calculated one from the Alexandria database"}, "values": {"mean_charges_e": {"Ba": 1.5, "Np": 2.0, "S": -1.08}, "mean_basin_volumes_Å3": {"Ba": 27.1, "Np": 16.9, "S": 33.0}}, "ground_state": {"method": "r²SCAN+rVV10", "program": "our DFT code", "energy_above_hull_meV_per_atom": 83, "magnetic_order": "antiferromagnetic"}, "notes_on_the_results": {"notes": ["The basins leave out 2% of the cell, where the density is under 0.001 electrons per bohr³."]}, "run_times": {"this_property": ["Our DFT code, r²SCAN+rVV10 single point with Bader charges (20 atoms, 80 k-points, spin-polarised): 81 s on 16 vCPUs (Intel Xeon)."]}}